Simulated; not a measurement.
{"formula": "Ag2Au5Al", "space_group": "Pbam", "property": "plasma frequency and Fermi velocity", "method": {"name": "r²SCAN", "program": "The DFT code and BoltzTraP2 26.3.1", "known_error": "In our tests on 28 metals, its plasma frequencies missed the measured ones by 13% in the median and were mostly too high, most of all in the magnets Fe and FeSn, at 1.7 and 2.6 times the measured."}, "notes": ["BoltzTraP2 interpolated the bands from 16836 irreducible k-points. The sums over the Fermi surface are at 300 K, without spin–orbit coupling. The plasma frequency is Drude's, unscreened. All electrons are taken to have one mean free path λ, which isn't calculated. Correlations that make electrons heavier are left out."], "values": {"plasma_frequency_eV": 6.54, "rms_fermi_velocity_1e5_m_per_s": 10.2, "resistivity_times_mean_free_path_1e-16_ohm_m2": 12.3, "lowest_plasma_frequency_eV": 5.99, "highest_plasma_frequency_eV": 7.18, "resistivity_times_mean_free_path_along_best_axis_1e-16_ohm_m2": 10.7, "resistivity_times_mean_free_path_along_worst_axis_1e-16_ohm_m2": 13.8}, "structure": {"cell": {"a": 5.638, "b": 11.279, "c": 4.325}, "sites": [["Ag", "4g", 0.1851, 0.1444, 0], ["Au", "2b", 0, 0, 0.5], ["Au", "4g", 0.1922, 0.4015, 0], ["Au", "4h", 0.0364, 0.7322, 0.5], ["Al", "2d", 0, 0.5, 0.5]], "relaxed_in": "r²SCAN", "starting_structure": "a calculated one from the Alexandria database"}, "ground_state": {"method": "r²SCAN", "program": "dft", "energy_above_hull_meV_per_atom": 20, "magnetic_order": "none"}, "notes_on_the_results": {"notes": ["The plasma frequency is 7.18 eV along c, 6.39 along a and 5.99 along b, with a root mean square of 6.54. On their own k-mesh, these sums have 0.27 states per eV and atom at the Fermi level.", "The resistivity times λ is 10.7 × 10⁻¹⁶ Ω m² along c, 12.7 along a and 13.8 along b, with a harmonic mean of 12.3."]}, "run_times": {"this_property": ["r²SCAN single point with band energies, 57 runs (16 atoms, 180 k-points): from 11 s (bands at 56 k-points) to 2.2 min (bands at 562 k-points) on 16 vCPUs, summing to 41 min.", "BoltzTraP2, band interpolation and Boltzmann transport, 5 runs (16 atoms, 8 bands): from 11 s (147 irreducible k-points) to 48 s (2,340 irreducible k-points) on 4 vCPUs (AMD EPYC), summing to 1.8 min.", "BoltzTraP2, band interpolation and Boltzmann transport, 2 runs (16 atoms, 8 bands): 4.4 min (6,054 irreducible k-points) and 22 min (16,836 irreducible k-points) on 32 vCPUs.", "Together these used 25 vCPU-hours."]}}